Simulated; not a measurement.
{"formula": "CuScSnTe3", "space_group": "P2_1/m", "property": "Bader charges", "method": {"name": "r²SCAN+rVV10, with Bader's analysis of the density", "program": "our DFT code", "known_error": "In our tests on over 100 crystals, our DFT code's and VASP's mean charges of an element differed by 0.01 e in the median, and by about 0.3 e at most, in perchlorates, where our DFT code's match a calculation with all the electrons."}, "notes": ["Sites are numbered by element in the order of the structure's list, and are given only where an element's atoms differ by 0.05 e or more.", "A Bader charge is not an oxidation state: in a salt it's usually smaller, and in an alloy it also counts how the atoms share the space.", "Our own script averages the atoms' charges, and gives any maximum of the density on a bond between two like atoms of a non-metal or metalloid to those atoms.", "The values leave out spin–orbit coupling.", "The remaining notes are on the crystal's structure and ground state.", "r²SCAN+rVV10 puts Cu's and Ag's filled d levels too high, so such a compound's gap is typically 0.6 to 1.1 eV too narrow, and can close."], "structure": {"cell": {"a": 8.662, "b": 4.145, "c": 9.402, "beta": 105.02}, "sites": [["Cu", "2e", 0.0739, 0.25, 0.0756], ["Sc", "2e", 0.6778, 0.25, 0.6681], ["Sn", "2e", 0.1934, 0.25, 0.7435], ["Te", "2e", 0.0972, 0.25, 0.3642], ["Te", "2e", 0.5649, 0.25, 0.3436], ["Te", "2e", 0.7585, 0.25, 0.9845]], "relaxed_in": "r²SCAN+rVV10", "starting_structure": "a calculated one from the Alexandria database"}, "values": {"mean_charges_e": {"Cu": 0.17, "Sc": 1.66, "Sn": 0.83, "Te": -0.89}, "charges_of_unlike_sites_e": {"Te1": -0.91, "Te2": -1.05, "Te3": -0.7}, "mean_basin_volumes_Å3": {"Cu": 14.6, "Sc": 11.8, "Sn": 24.7, "Te": 37.3}}, "ground_state": {"method": "r²SCAN+rVV10", "program": "our DFT code", "energy_above_hull_meV_per_atom": 50, "magnetic_order": "none"}, "run_times": {"this_property": ["Our DFT code, r²SCAN+rVV10 single point with Bader charges (12 atoms, 120 k-points): 24 s on 16 vCPUs (AMD EPYC)."]}}